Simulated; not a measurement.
{"formula": "Cd2Sn2AsP3", "space_group": "C2", "property": "point defect", "of": {"defect": "Sb on Sn's site"}, "method": {"name": "r²SCAN+rVV10 supercell at one k-point, searched from several starting structures in PBEsol, corrected for its size, and set against HSE06's band edges", "program": "VASP 6.6.1, with our DFT code for the band edges and the permittivity, and pydefect 0.10.1 for the correction"}, "notes": ["Charges from +1 to −1 were calculated, in a supercell of 48 atoms whose images lie 11.1 Å apart. There, at one mean-value k-point, away from Γ, VASP relaxed eleven defect structures with PBEsol, and then, with r²SCAN+rVV10, the best at each charge that the defect held. A relaxation stops, often at its first step in the second functional, once it is predicted to gain under 4 meV more in the first or 8 meV in the second, and that gain is counted. One that runs out of steps may have up to 50 meV left. The size correction (after Kumagai and Oba) uses a static permittivity of 13.9 to 14.3 by axis.", "Only the nearest neighbours are listed, so longer bonds may be left out."], "caution": "Some of these results are doubtful; see the notes after them.", "structure": {"cell": {"a": 13.079, "b": 5.939, "c": 5.977, "beta": 116.97}, "sites": [["Cd", "4c", 0.1297, 0, 0.8697], ["Sn", "4c", 0.1256, 0.511, 0.3785], ["As", "2a", 0, 0.2561, 0], ["P", "2b", 0, 0.751, 0.5], ["P", "4c", 0.2505, 0.2596, 0.7409]], "relaxed_in": "r²SCAN+rVV10", "starting_structure": "a calculated one from the Open Quantum Materials Database"}, "values": {"host_band_gap_eV": 0.97, "stable_charges": [1, 0], "transition_levels": [{"charges": "+1/0", "above_valence_band_eV": 0.96, "below_conduction_band_eV": 0.01, "kind": "shallow donor"}], "formation_energy_with_fermi_level_at_valence_band_top_eV": {"+1": 0.32, "0": 1.28}, "formation_energy_with_fermi_level_in_mid_gap_eV": 0.8, "growth_for_these_energies": {"favours_the_defect": "most", "chemical_potentials_from_elements_at_0_K_eV": {"Sb": 0.0, "Sn": -0.12}, "in_equilibrium_with": ["elemental Sb", "solid CdSnP₂ from the Materials Project", "solid CdP₂ from the Materials Project"]}}, "ground_state": {"method": "r²SCAN+rVV10", "program": "our DFT code", "energy_above_hull_meV_per_atom": 2, "magnetic_order": "none"}, "notes_on_the_results": {"notes": ["Aligned by the mean electrostatic potential, HSE06's valence-band top lies 0.22 eV below r²SCAN+rVV10's, and its conduction-band bottom 0.16 eV above r²SCAN+rVV10's, whose gap is 0.59 eV with the supercell's settings. These values leave out spin–orbit coupling, which narrows the ground state's gap by 0.02 eV. Unless it is said below, a deep level stays put while those edges move, so its depth changes by that edge's shift.", "The level (+1/0) is shallow: no deeper state of its electron was found by a search that began in PBEsol, and a hydrogen-like model with a calculated band mass of 0.082 free-electron masses binds it by under 0.01 eV.", "At a charge of +1, it has 3 P at 2.51 Å and 1 As at 2.61 Å, where Sn had 3 P at 2.52 Å and 1 As at 2.60 Å.", "These energies put the crystal 2 meV per atom above its competing phases of other formulas, which is within the functional's error, so it is taken as level with them, which narrows the chemical potentials' range or fixes them.", "With the Fermi level at the valence-band top, the formation energy is 2.76 eV at a charge of −1. By these runs that charge is never stable, and in a larger cell the defect may not keep it.", "The remaining notes are on the crystal's structure and ground state.", "At its size, the gap in r²SCAN+rVV10 is typically 20 to 40% too narrow, by our tests, and can be under half the real one."], "on_the_method": {"known_error": "Twenty donors' levels were 0.15 eV from measured ones on average, but the seven deeper than 0.1 eV were 0.4 off and the worst 1.4; formation energies were 0.5 eV off for Schottky and Frenkel pairs, nearly all in halides, and a like calculation of neutral oxygen vacancies was 0.8 eV off."}}, "run_times": {"this_property": ["Our DFT code, r²SCAN single point, 2 runs (8 atoms): 12 s (48 k-points) and 27 s (200 k-points) on 4 vCPUs.", "Our DFT code, r²SCAN single point with band energies, 2 runs (8 atoms, 128 k-points): 17 s (bands at 5 k-points) and 34 s (bands at 194 k-points) on 4 vCPUs (Intel Xeon 6975P-C).", "Our DFT code, HSE06 single point (8 atoms, 75 k-points): 68 s on 16 vCPUs (AMD EPYC).", "Our DFT code, r²SCAN single point with band energies (8 atoms, 5×5×5 k-mesh, bands at 4 k-points): 10 s on 4 vCPUs (Intel Xeon 6975P-C).", "Our DFT code, r²SCAN DFPT Γ-point phonons, permittivity and Born charges with their ground state (8 atoms, 200 k-points, further k-points of its own for the field's response): 20 min on 4 vCPUs (Intel Xeon Platinum 8259CL).", "pydefect, finite-size charge corrections, 15 runs: 3 to 5 s each on 4 vCPUs (AMD EPYC), summing to 61 s.", "Its runs, timed or not, include those on the perfect crystal, and any on an element, but not those behind its hull of competing phases."]}}